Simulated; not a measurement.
{"formula": "Ba2CuGa3Al4", "space_group": "P-4m2", "property": "relaxed structure and formation energy", "method": {"name": "r²SCAN", "program": "dft", "known_error": "On alloys and other crystals with few anions or none in our tests, it missed measured formation enthalpies by 0.05 eV per atom and volumes by 1.5% on average. Its competing phases and elements may have used any of our builds. Put on one zero, their energies agreed within 0.13 meV per atom in nine of ten, but about one magnetic run in fifty ended in another state."}, "notes": ["A learned potential took the relaxation's first steps, and DFT finished it. No distortion of lower symmetry was looked for, except any that an order of spins or orbitals brings, so the crystal may be unstable against one.", "The hull is built from a list of measured and predicted phases of these elements, in the same method. Most of those were relaxed by a learned potential and then loosely by DFT, which in a few left the potential's cell as it was.", "In our tests the cohesive energies of 22 transition metals missed by 0.4 eV per atom on average, and a compound carries its elements' errors in proportion.", "The states at the Fermi level are averaged over about 0.1 eV.", "A label such as Ga1 counts that element's sites, in the structure's order.", "The formation energy is relative to bcc Ba, fcc Cu, α-Ga and fcc Al.", "Our list of phases has no other structure of this formula, so none was compared."], "structure": {"cell": {"a": 4.468, "c": 11.08}, "sites": [["Ba", "2g", 0, 0.5, 0.2457], ["Cu", "1a", 0, 0, 0], ["Ga", "1b", 0.5, 0.5, 0], ["Ga", "2g", 0, 0.5, 0.6357], ["Al", "1c", 0.5, 0.5, 0.5], ["Al", "1d", 0, 0, 0.5], ["Al", "2g", 0, 0.5, 0.8824]], "relaxed_in": "r²SCAN", "before_relaxation": {"source": "a calculated one from the Alexandria database", "space_group": "P-4m2", "cell": {"a": 4.486, "c": 11.18}, "sites": [["Ba", "2g", 0, 0.5, 0.248], ["Cu", "1a", 0, 0, 0], ["Ga", "1b", 0.5, 0.5, 0], ["Ga", "2g", 0, 0.5, 0.6355], ["Al", "1c", 0.5, 0.5, 0.5], ["Al", "1d", 0, 0, 0.5], ["Al", "2g", 0, 0.5, 0.8793]]}}, "values": {"formation_energy_eV_per_atom": -0.357, "energy_above_hull_meV_per_atom": 61, "cohesive_energy_eV_per_atom": 3.44, "band_gap_eV": 0.0, "states_at_fermi_level_per_eV_per_atom": 0.34, "unenhanced_sommerfeld_coefficient_mJ_per_K2_per_mol_of_atoms": 0.81, "density_g_per_cm3": 4.92, "volume_Å3_per_atom": 22.11, "magnetic_order": "none", "dimensions_of_bonding": 3, "is_polar": false, "nearest_neighbours_Å": {"Cu–Al": 2.59, "Ga–Al": 2.59, "Ba–Ga": 3.42}, "neighbours": {"Ba": "6 Ga (4 at 3.42 and 2 at 3.52 Å), 8 Al (4 at 3.46 and 4 at 3.60 Å) and 2 Cu at 3.52 Å", "Cu": "4 Al at 2.59 Å, 4 Ga at 3.16 Å and 4 Ba at 3.52 Å", "Ga1": "4 Al at 2.59 Å, 4 Cu at 3.16 Å and 4 Ba at 3.52 Å [distorted cuboctahedron]", "Ga2": "5 Al (4 at 2.69 and 1 at 2.73 Å) and 4 Ba at 3.42 Å", "Al1 and Al2": "4 Ga at 2.69 Å, 4 Al at 3.16 Å and 4 Ba at 3.60 Å [distorted cuboctahedron]", "Al3": "2 Cu at 2.59 Å, 3 Ga (2 at 2.59 and 1 at 2.73 Å) and 4 Ba at 3.46 Å"}, "lowest_mixture_of_other_formulas": [{"formula": "BaGa2Al2", "space_group": "I4/mmm", "share_of_atoms": 0.625, "formation_energy_eV_per_atom": -0.438, "structure_is_from": "the Materials Project"}, {"formula": "BaCu2Al3", "space_group": "Cmcm", "share_of_atoms": 0.3, "formation_energy_eV_per_atom": -0.336, "structure_is_from": "OQMD"}, {"formula": "BaGa2", "space_group": "P6/mmm", "share_of_atoms": 0.075, "formation_energy_eV_per_atom": -0.577, "structure_is_from": "the Materials Project"}], "energy_above_that_mixture_meV_per_atom": 61}, "notes_on_the_results": {"notes": ["No moments survive from a start with parallel spins."]}, "run_times": {"relaxation_and_ground_state": ["The learned potential PET-MAD, first guess at the structure, which DFT may not use (10 atoms): 10 s on 4 vCPUs (AMD EPYC).", "r²SCAN single point, 4 runs (10 atoms): from 11 s (144 k-points, light settings) to 21 s (384 k-points) on 4 vCPUs (AMD EPYC), summing to 64 s.", "r²SCAN relaxation (10 atoms, 196 k-points, 5 steps): 11 s on 16 vCPUs (AMD EPYC).", "r²SCAN single point with band energies (10 atoms, 196 k-points, bands at 121 k-points): 11 s on 16 vCPUs (AMD EPYC).", "Together these used 11 vCPU-minutes."]}}